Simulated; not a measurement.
{"formula": "Nb4Al2CN", "space_group": "P-3m1", "property": "Bader charges", "method": {"name": "r²SCAN, with Bader's analysis of the density", "program": "our DFT code", "known_error": "In our tests on over 100 crystals, our DFT code's and VASP's mean charges of an element differed by 0.01 e in the median, and by about 0.3 e at most, in perchlorates, where our DFT code's match a calculation with all the electrons."}, "notes": ["Sites are numbered by element in the order of the structure's list, and are given only where an element's atoms differ by 0.05 e or more.", "A Bader charge is not an oxidation state: in a salt it's usually smaller, and in an alloy it also counts how the atoms share the space.", "Our own script averages the atoms' charges, and gives any maximum of the density on a bond between two like atoms of a non-metal or metalloid to those atoms.", "Electrons between the atoms, as in an electride, count as an atom's unless the density has a maximum there."], "structure": {"cell": {"a": 3.045, "c": 14.195}, "sites": [["Nb", "2d", "1/3", "2/3", 0.0894], ["Nb", "2d", "1/3", "2/3", 0.4059], ["Al", "2d", "1/3", "2/3", 0.751], ["C", "1a", 0, 0, 0], ["N", "1b", 0, 0, 0.5]], "relaxed_in": "r²SCAN", "starting_structure": "a calculated one from the Open Quantum Materials Database"}, "values": {"mean_charges_e": {"Nb": 0.96, "Al": -0.18, "C": -1.8, "N": -1.7}, "charges_of_unlike_sites_e": {"Nb1": 1.03, "Nb2": 0.9}, "mean_basin_volumes_Å3": {"Nb": 14.9, "Al": 16.9, "C": 10.6, "N": 10.3}}, "ground_state": {"method": "r²SCAN", "program": "our DFT code", "energy_above_hull_meV_per_atom": 82, "magnetic_order": "none"}, "run_times": {"this_property": ["Our DFT code, r²SCAN single point with Bader charges (8 atoms, 972 k-points): 14 s on 4 vCPUs (AMD EPYC)."]}}